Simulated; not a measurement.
{"formula": "Ba3SnP3", "space_group": "P2_1/c", "property": "point defect", "of": {"defect": "Ba vacancy", "site": ["Ba", "4e", 0.2321, 0.5696, 0.2016]}, "method": {"name": "r²SCAN+rVV10 supercell at one k-point, searched from several starting structures in PBEsol, corrected for its size, and set against HSE06's band edges", "program": "VASP 6.6.1, with our DFT code for the band edges and the permittivity, and pydefect 0.10.1 for the correction"}, "notes": ["Charges from +2 to −4 were calculated, in a supercell of 56 atoms whose images lie 9.5 Å apart. There, at one mean-value k-point, away from Γ, VASP relaxed 17 defect structures with PBEsol, and then, with r²SCAN+rVV10, the best at each charge that the defect held. A relaxation stops, often at its first step in the second functional, once it is predicted to gain under 4 meV more in the first or 8 meV in the second, and that gain is counted. One that runs out of steps may have up to 50 meV left. The size correction (after Kumagai and Oba) uses a static permittivity of 21 to 28 by axis. Of three sites it is on the one that is lowest at a charge of 0, by 0.27 and 0.46 eV in PBEsol. Its other charges were started only there, and on another site its levels may differ.", "Two or more of the vacancy's holes can bond the anions around it in many ways, and the search began from few of those. In our tests on cations' vacancies a wider one lowered some states by over 1 eV, and changed the stable charges of 25 of 38, mostly by adding a positive one low in the gap. So at the charges that hold that many holes the energy may be too high, and a stable charge or a level may be missing or wrong. Whether a charge more positive than −1 is stable isn't known, since that turns on an energy that this method can't give."], "caution": "Some of these results are doubtful; see the notes after them.", "structure": {"cell": {"a": 8.819, "b": 12.697, "c": 8.625, "beta": 114.23}, "sites": [["Ba", "4e", 0.0001, 0.1648, 0.0088], ["Ba", "4e", 0.2321, 0.5696, 0.2016], ["Ba", "4e", 0.4396, 0.2053, 0.821], ["Sn", "4e", 0.3354, 0.5062, 0.8616], ["P", "4e", 0.1664, 0.1322, 0.433], ["P", "4e", 0.2574, 0.6972, 0.8749], ["P", "4e", 0.3407, 0.0314, 0.0806]], "relaxed_in": "r²SCAN+rVV10", "starting_structure": "a calculated one from the Materials Project"}, "values": {"host_band_gap_eV": 1.38, "stable_charges": [-1, -2], "further_charges_may_be_stable": true, "transition_levels": [{"charges": "-1/-2", "above_valence_band_eV": null, "below_conduction_band_eV": null}], "formation_energy_with_fermi_level_at_valence_band_top_eV": {"-1": null, "-2": 2.16, "-3": 3.9, "-4": 5.78}, "formation_energy_with_fermi_level_in_mid_gap_eV": 0.78, "growth_for_these_energies": {"favours_the_defect": "most", "chemical_potentials_from_elements_at_0_K_eV": {"Ba": -1.87}, "in_equilibrium_with": ["solid Ba₃P₄ from the Materials Project", "solid Ba₃Sn₂P₄ from the Materials Project"]}, "opposite_growth": {"chemical_potentials_from_elements_at_0_K_eV": {"Ba": -1.59}, "in_equilibrium_with": ["solid Ba₅P₄ from the Materials Project", "solid BaSn₂ from the Materials Project"], "adds_to_formation_energy_eV": 0.27}}, "ground_state": {"method": "r²SCAN+rVV10", "program": "our DFT code", "energy_above_hull_meV_per_atom": 0, "magnetic_order": "none"}, "notes_on_the_results": {"notes": ["Aligned by the mean electrostatic potential, HSE06's valence-band top lies 0.21 eV below r²SCAN+rVV10's, and its conduction-band bottom 0.17 eV above r²SCAN+rVV10's, whose gap is 1.00 eV with the supercell's settings. These values leave out spin–orbit coupling, which hardly changes the ground state's gap. Unless it is said below, a deep level stays put while those edges move, so its depth changes by that edge's shift.", "The level (−1/−2) isn't settled: at a charge of −1, its hole might trap itself in so polar a crystal, and no distortion that would trap it was calculated. It isn't known whether the defect can turn positive.", "At a charge of −2, its 6 nearest P (at first 3.27 to 3.49 Å away) move by 0.1 to 0.4 Å outwards, its nearest Sn (at first 3.50 Å away) moves about 0.2 Å inwards, and its 2 nearest Ba (at first 3.88 to 3.98 Å away) move by 0.2 to 0.5 Å inwards.", "These further numbers aren't settled. With a calculated band mass of 0.52 free-electron masses, a hydrogen-like model would bind the hole at a charge of −1 by roughly 0.043 eV.", "These numbers aren't settled, and are only for information. With the Fermi level at the valence-band top, the formation energy came out at 2.10 eV or less at a charge of 0 and 2.11 eV or less at −1. A bound isn't a run's energy, but that of the next charge with a weakly bound carrier added.", "With the Fermi level less than 0.30 eV below the conduction-band bottom its energy is below zero, so it would form until it had pushed the Fermi level back.", "At a charge of −3, where it isn't stable, the last carriers may be the band's own, which only so small a cell holds near the defect.", "The remaining notes are on the crystal's structure and ground state.", "At its size, the gap in r²SCAN+rVV10 is typically 20 to 40% too narrow, by our tests, and can be under half the real one."], "on_the_method": {"known_error": "This sort of defect wasn't checked systematically, but donors' levels deeper than 0.1 eV were 0.4 eV from measured ones on average, and anion vacancies' 0.6 eV; formation energies were 0.5 eV off for Schottky and Frenkel pairs, nearly all in halides, and a like calculation of neutral oxygen vacancies was 0.8 eV off."}}, "run_times": {"this_property": ["Our DFT code, r²SCAN single point (28 atoms, 12 k-points): 24 s on 4 vCPUs (AMD EPYC).", "Our DFT code, r²SCAN single point (28 atoms, 48 k-points): 22 s on 16 vCPUs (AMD EPYC).", "Our DFT code, r²SCAN single point with band energies, 3 runs (28 atoms, 12 k-points): from 11 s (bands at 10 k-points) to 31 s (bands at 49 k-points) on 16 vCPUs (AMD EPYC), summing to 57 s.", "Our DFT code, HSE06 single point with band energies (28 atoms, 10 k-points, bands at 6 k-points): 6.3 min on 32 vCPUs (AMD EPYC).", "Our DFT code, r²SCAN single point with band energies (28 atoms, 24 k-points, bands at 4 k-points): 14 s on 16 vCPUs (AMD EPYC).", "Our DFT code, r²SCAN DFPT Γ-point phonons, permittivity and Born charges with their ground state (28 atoms, 32 k-points, further k-points of its own for the field's response): 6.4 min on 16 vCPUs (AMD EPYC).", "pydefect, finite-size charge corrections, 16 runs: 2 to 3 s each on 4 vCPUs, summing to 42 s.", "Its runs, timed or not, include those on the perfect crystal, and any on an element, but not those behind its hull of competing phases."]}}